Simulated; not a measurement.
{"formula": "HfZrV4", "space_group": "F222", "property": "electric field gradients and quadrupole couplings", "method": {"name": "r²SCAN", "program": "dft", "known_error": "In our tests on 74 crystals, none a known magnet or with a U, 83 quadrupole couplings lay typically 10% from the measured ones, but small ones can be far off, and in four salts with nearly degenerate d orbitals Fe's Mössbauer splittings were mostly 1.6 to 3 times too large."}, "notes": ["The gradients are for atoms at rest. Vzz is the tensor's principal value of largest size. A coupling is the size of eQVzz/h, for the isotope's tabulated quadrupole moment Q (Stone, IAEA, INDC(NDS)-0833, 2021).", "Spin–orbit coupling is left out, which can move the gradients at and beside Hf. In our tests it moved some heavy elements' by next to nothing, and Bi's in Bi₂Se₃ by over half.", "The gradients are those of the magnetic state, whose order, uneven filling of the orbitals or slight distortion can give a site a gradient or an asymmetry that the structure's symmetry forbids. Where it makes a site's atoms differ, the largest is given. An NQR line leaves out the hyperfine field of that order, which would split it.", "The remaining notes are on the crystal's structure and ground state.", "r²SCAN can give a metal moments that are too large, or that the real one lacks, and can choose the wrong order."], "caution": "Some of these results are doubtful; see the notes after them.", "structure": {"cell": {"a": 6.838, "b": 7.723, "c": 7.737}, "sites": [["Hf", "4a", 0, 0, 0], ["Zr", "4c", 0.25, 0.25, 0.25], ["V", "16k", 0.125, 0.128, 0.6223]], "relaxed_in": "r²SCAN", "starting_structure": "a calculated one from the Materials Project"}, "values": {"sites": {"Hf": {"Vzz_1e21_V_per_m2": 15.1, "asymmetry": 0.41, "isotope": "177Hf", "quadrupole_coupling_size_MHz": 1230, "highest_NQR_line_MHz": 259}, "Zr": {"Vzz_1e21_V_per_m2": 9.38, "asymmetry": 0.23, "isotope": "91Zr", "quadrupole_coupling_size_MHz": 39.9, "highest_NQR_line_MHz": 11.9}, "V": {"Vzz_1e21_V_per_m2": 4.27, "asymmetry": 0.67, "Vzz_axis": "along a", "isotope": "51V", "quadrupole_coupling_size_MHz": 5.36, "highest_NQR_line_MHz": 1.09}}}, "ground_state": {"method": "r²SCAN", "program": "dft", "energy_above_hull_meV_per_atom": 49, "magnetic_order": "antiferromagnetic"}, "notes_on_the_results": {"notes": ["By Löwdin's projections, V's d orbitals hold 3.96 electrons, and dxy + dx²−y² − (dxz + dyz)/2 − dz² is −0.01, with z along the axis of Vzz. These counts move charge from anions to cations, so they compare only between sites with like neighbours, and to about 0.03 electron. A positive imbalance makes Vzz more positive, but uneven p orbitals, which aren't counted, often outweigh it.", "At Hf and Zr, a coarser mesh of k-points may change the gradient by up to a quarter, or by 0.04 × 10²¹ V/m² where it is small.", "The remaining notes are on the crystal's structure and ground state.", "The crystal's structure is within 0.1 Å of space group I-4m2.", "The crystal's relaxation began in space group F-43m with 6 atoms in the primitive cell, and didn't keep that symmetry.", "Against the structure on which the magnetic orders were first compared, the lowest one's relaxation strains the crystal by up to 8.1%."]}, "run_times": {"this_property": ["r²SCAN single point with electric field gradients, 2 runs (12 atoms, spin-polarised): 42 s (500 k-points) and 74 s (980 k-points) on 16 vCPUs (AMD EPYC).", "r²SCAN single point (12 atoms, 500 k-points, spin-polarised): 58 s on 16 vCPUs (AMD EPYC).", "Together these used 46 vCPU-minutes."]}}